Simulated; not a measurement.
{"property": "capture of carriers at a defect's level", "host": "bulk 2H-WS₂", "formula": "WS2", "space_group": "P6_3/mmc", "defect": "an interstitial H", "symbol": "H_i", "level": "(0/-1)", "series": ["Capture at the levels of H_i in bulk 2H-WS₂", "Capture at the (0/-1) level of H_i in bulk 2H-WS₂, alone and with a neighbouring defect", "Capture at the (0/-1) level of interstitials in bulk 2H-WS₂", "Capture at the (0/-1) level of interstitial H, in several hosts"], "method": "Every value is calculated by DFT, and not measured, in our plane-wave PAW DFT code. Each is under its method's name: the screened hybrid HSE06; DD-r²SCAN, which is r²SCAN with a share of 1/ε∞ = 0.092 of unscreened exact exchange; the middle-range hybrid HISS; or plain r²SCAN, whose gap is too narrow. The cell has 120 sites, on the measured lattice (Schutte et al., Journal of Solid State Chemistry, 1987, doi:10.1016/0022-4596(87)90057-0), with one mean-value k-point and smooth cutoffs centred on 480 eV (HSE06 and HISS) and 510 eV (DD-r²SCAN and r²SCAN). Each charge's start came from a search of many sites, shapes and spins in r²SCAN and HSE06, on an earlier build. HSE06 relaxed those starts. To find two states that a downhill path joins, one charge's structure is then given the other charge and relaxed. Each method relaxed both states at those spins, and followed each along the line through the minima, with closed shells kept unpolarised. Lower electronic states were searched for at both minima's structures, and not at the other points. The points take a looser SCF tolerance than the default, which moved a test's energy by under 0.2 meV. Where the carrier leaves its orbital on the defect, the difference of the two curves is extended as a straight line. Levels have Kumagai and Oba's correction (Phys. Rev. B 89, 195205), and count from that method's own band edges. Cross-sections follow Alkauskas, Yan and Van de Walle (Phys. Rev. B 90, 075202), on each method's anharmonic curves. All take HSE06's electron–phonon coupling with the bands within 26 meV of the edge, uncorrected for the cell's charge, and a point charge's Sommerfeld factor at HSE06's harmonic mean mass. That analysis is by our own code. There is no spin–orbit coupling, dispersion term, vibrational entropy or narrowing of the gap by vibrations.", "lab_check": {"result": "This kind missed most of the marks that were set before it was compared with measurements. Only its levels passed. The figures are HSE06's, mostly for Si, Ge and GaN, and no gate oxide or silicon nitride was checked.", "levels": "Passed in HSE06 and DD-r²SCAN, and missed in the other two. 55 of 57 were found, and missed by 0.13 eV on average (10% of the gap), and by up to 0.67. DD-r²SCAN's missed by 0.13, HISS's by 0.18 and r²SCAN's by 0.28. Differences within a host missed by 0.14 eV, which is 90% of their mean size, though those over 0.2 eV had the right sign in 93% of pairs. The only three in oxides (Ga₂O₃ and ZnO) were all about 0.4 eV too shallow (34 to 71% of their depth). HSE06's gaps of GaN and AlN are 8% too narrow, and the other hybrids' 5 to 16% too wide. Oxides' gaps may be further off.", "relaxation_energies": "Missed. 20 were too large by 0.17 eV on average (53% of the measured mean), as an offset and not a factor, and the other hybrids' were larger still. In GaN about 0.07 eV of that comes from how the measured ones are defined. Changes within a host were good to 28%, and those over 0.1 eV had the right sign in 96% of pairs. Ten phonon energies were 37% too low, largely as they leave out the ions beyond the cell.", "light": "Missed. All 16 energies were too low, by 0.45 eV on average (17%; DD-r²SCAN's missed by 12% and HISS's by 11%) and by up to 1.3 in ZnO, though changes over 0.2 eV within a host all had the right sign. Ten widths in GaN were within 11% on average, but their order was unreliable.", "cross_sections": "Missed badly. 30 of 44 got a value. The 16 that release under three times their relaxation energy were off by a median factor of 10, and by up to 10⁵. The other 14 were off by a median factor of about 6,000, and by up to 10¹⁰ or more, nearly all too low, as were all 7 at attractive centres.", "barriers": "Missed. The cross-sections' own had a value for only 11, which missed by 0.02 eV on average, or as much as their size. Of the 16 classical barriers on the curves, 8 were under 0.1 eV, and the rest were 0.12 to 2.3 eV. So a high barrier or a small cross-section here doesn't show that the real capture is slow."}, "known_error": "A random sample, of 69 levels of 25 defects, was repeated in HSE06 in a cell about twice as large, at one k-point. In gaps over 2 eV the levels moved by 0.3% of the gap on average, the relaxation energies by 1.5% of their mean and the barriers by 5% of theirs. In narrower gaps those were 1.3%, 7% and 27%, the last mostly in a few cases. Cross-sections typically moved under twofold, but at worst by over 10⁵ (in Ge). By the later, fuller set of those repeats, about one in nine distances between the minima, and one in seven Huang–Rhys factors, moved by 10% or more. Searching 26 crossings in all coordinates changed their barriers by about 20% of their mean, and lowered 5 by over 0.1 eV. In a small cell, VASP's HSE06 repeated 172 sums of the two relaxation energies to 0.3% of their mean in the wider gaps, and to 0.5% in the narrower. In one more it ended in another electronic state, and was 55% higher. A barrier that rests on an extended curve is rough. Searching 61 defects again, with three times the random moves, found a lower state at 7 of their 183 stable charges (4%).", "definitions": "Q is the mass-weighted distance along the straight line from the higher charge's minimum (x = 0) to the lower's (x = 1). A charge's relaxation energy is its energy at the other's structure above its own minimum. Its phonon energy is from the cell's curvature along Q about that minimum, and its Huang–Rhys factor counts the phonons in its relaxation. A barrier on the curves is the least classical energy at which the two states meet, with the carrier at its band's edge. Tunnelling or a crossing off the line can make a real activation energy far lower, and a repulsive centre's field adds to it. Marcus's is (released − λ)²/4λ, for the mean relaxation energy λ, where the two are within twofold. A capture is inverted if it releases more than the final charge's relaxation energy. Light's energies are vertical ones, between the level and that band's edge. They're given where they lie in the gap and both charges keep the carrier on the defect, and don't show that it glows. A width is at half height, for a Gaussian. It takes one vibration along the line for all those in the cell, and so is narrower than they would give wherever soft and stiff ones both take part. A cross-section is for direct capture by many phonons alone, into one final structure, and is the coefficient over √(3kT/m), with the density-of-states mass. It leaves out capture through excited or hydrogen-like states, other vibrations, Auger capture and light, so a real one can be far larger. The carrier is taken to be in its band, though many oxides trap holes by themselves. A host's atom between the sites, with an empty site beside it, has sometimes just swung aside by about 1 Å, with its bonds whole. A small v is a vacancy.", "band_gap_eV": {"HSE06": 1.51, "DD-r²SCAN": 1.51, "HISS": 1.65, "r²SCAN": 1.09}, "level_above_valence_band_eV": {"HSE06": 1.16, "DD-r²SCAN": 1.16, "HISS": 1.3, "r²SCAN": 0.89}, "distance_between_the_minima_u½Å": {"HSE06": 1.47, "DD-r²SCAN": 1.39, "HISS": 1.56, "r²SCAN": 1.19}, "longest_move_of_an_atom_Å": {"HSE06": 0.22, "DD-r²SCAN": 0.2, "HISS": 0.21, "r²SCAN": 0.2}, "states": [{"charge": 0, "net_spin_μB": 1, "structure_in_HSE06": "One H lies between the sites, with 1 S at 1.41 Å.", "relaxation_energy_eV": {"HSE06": 0.11, "DD-r²SCAN": 0.1, "HISS": 0.12, "r²SCAN": 0.09}, "phonon_energy_meV": {"HSE06": 21, "DD-r²SCAN": 21, "HISS": 20, "r²SCAN": 23}, "Huang_Rhys_factor": {"HSE06": 5.4, "DD-r²SCAN": 4.9, "HISS": 5.9, "r²SCAN": 4.0}}, {"charge": -1, "net_spin_μB": 0, "structure_in_HSE06": "One H lies between the sites, with 1 S at 1.45 Å.", "relaxation_energy_eV": {"HSE06": 0.13, "DD-r²SCAN": 0.12, "HISS": 0.15, "r²SCAN": 0.1}, "phonon_energy_meV": {"HSE06": 23, "DD-r²SCAN": 23, "HISS": 23, "r²SCAN": 25}, "Huang_Rhys_factor": {"HSE06": 5.7, "DD-r²SCAN": 5.1, "HISS": 6.4, "r²SCAN": 4.0}}], "electron_capture": {"reaction": "H_i(0) + e⁻ → H_i(-1)", "centre": "neutral", "energy_released_eV": {"HSE06": 0.36, "DD-r²SCAN": 0.35, "HISS": 0.35, "r²SCAN": 0.2}, "barrier_rests_on_an_extended_curve_in": "DD-r²SCAN and r²SCAN", "barrier_on_the_curves_eV": {"HSE06": 0.09, "DD-r²SCAN": 0.11, "HISS": 0.06, "r²SCAN": 0.02}, "Marcus's_barrier_eV": {"HSE06": 0.11, "DD-r²SCAN": 0.13, "HISS": 0.09, "r²SCAN": 0.03}, "emitted_light_eV": {"HSE06": 0.22, "DD-r²SCAN": 0.23, "HISS": 0.2, "r²SCAN": 0.1}, "its_width_at_0_K_eV": {"HSE06": 0.13, "DD-r²SCAN": 0.12, "HISS": 0.14}, "absorbed_light_that_frees_the_carrier_eV": {"HSE06": 0.47, "DD-r²SCAN": 0.45, "HISS": 0.47, "r²SCAN": 0.29}, "direct_multiphonon_cross_section_at_300_K_cm²": {"HSE06": 1.1e-15, "DD-r²SCAN": 6.1e-16, "HISS": 2.2e-15, "r²SCAN": 4.5e-15}, "its_range_among_the_hybrids_in_decades": 0.6, "in_HSE06": {"coupling_eV_per_u½Å": 0.023, "coupling_taken_at": "H_i(-1)", "Sommerfeld_factor_at_300_K": 1.0, "coefficient_at_300_K_cm³_per_s": 1.8e-08, "cross_section_cm²": {"150 K": 3.6e-16, "450 K": 1.8e-15}, "its_activation_energy_near_300_K_eV": 0.04}}, "hole_capture": {"reaction": "H_i(-1) + h⁺ → H_i(0)", "centre": "attractive", "energy_released_eV": {"HSE06": 1.16, "DD-r²SCAN": 1.16, "HISS": 1.3, "r²SCAN": 0.89}, "barrier_on_the_curves_eV": {"HSE06": "over 2.5", "DD-r²SCAN": "over 2.5", "HISS": "over 2.5", "r²SCAN": "over 2.5"}, "Marcus's_barrier_eV": {"HSE06": 2.2, "DD-r²SCAN": 2.5, "HISS": "over 2.5", "r²SCAN": 1.67}, "emitted_light_eV": {"HSE06": 1.05, "DD-r²SCAN": 1.06, "HISS": 1.18, "r²SCAN": 0.8}, "its_width_at_0_K_eV": {"HSE06": 0.11, "DD-r²SCAN": 0.11, "HISS": 0.11, "r²SCAN": 0.11}, "absorbed_light_that_frees_the_carrier_eV": {"HSE06": 1.29, "DD-r²SCAN": 1.28, "HISS": 1.44, "r²SCAN": 0.99}, "doubts_on_the_cross_section": "In HSE06 the capture releases over three times its relaxation energy, where one vibration gives far too little, and other routes usually take over. An attractive centre often captures much faster through its hydrogen-like states.", "direct_multiphonon_cross_section_at_300_K_cm²": {"HSE06": "under 1e-24", "DD-r²SCAN": "under 1e-24", "HISS": "under 1e-24", "r²SCAN": "under 1e-24"}, "in_HSE06": {"coupling_eV_per_u½Å": 0.029, "coupling_taken_at": "H_i(0)", "Sommerfeld_factor_at_300_K": 12.0}}, "agreement_between_methods": {"the_level_lies": {"in the gap's upper half": "HSE06, DD-r²SCAN, HISS and r²SCAN"}, "the_lower_barrier_on_the_curves_is": {"the electron's": "HSE06, DD-r²SCAN, HISS and r²SCAN"}, "the_electron's_capture_is": {"inverted": "HSE06, DD-r²SCAN, HISS and r²SCAN"}, "the_hole's_capture_is": {"inverted": "HSE06, DD-r²SCAN, HISS and r²SCAN"}, "range_of_λ_among_the_hybrids_as_percent_of_its_mean": 19}, "atoms_in_HSE06": {"orbital_that_takes_the_carrier": "By Löwdin's projections at x = 0.5 and one k-point, which can make like atoms differ, it has 34% on W3 (mostly d), 12% on H1 (mostly s) and 6% on S1 (mostly s), and 10% on the half of the atoms that is furthest from the defect.", "bonds_and_near_distances_that_change_most_Å_from_0_to_-1": ["W3–S1 2.618 → 2.753", "S1–H1 1.410 → 1.447", "W2–S9 2.401 → 2.424", "W1–S8 2.401 → 2.423", "W3–S7 2.375 → 2.359", "S6–W4 2.395 → 2.404"], "columns": "atom | place at x = 0, in Å from the defect's middle | move to x = 1, in Å | moments at x = 0 and 1, in μB | Bader charges likewise", "nearest_atoms": ["H1 | 0.00 0.00 0.00 | 0.19 -0.11 0.00 | 0.10 0.00 | 0.04 -0.06", "S1 | -0.88 0.51 0.97 | 0.07 -0.04 -0.09 | 0.14 0.00 | -0.53 -0.50", "S2 | 2.19 0.56 1.08 | 0.01 -0.01 -0.01 | 0.01 0.00 | -0.74 -0.73", "S3 | 0.61 -2.18 1.08 | 0.01 0.00 -0.01 | 0.01 0.00 | -0.74 -0.74", "S4 | -0.98 -1.26 -2.00 | -0.01 0.00 0.00 | 0.01 0.00 | -0.75 -0.74", "S5 | 0.60 1.48 -2.00 | -0.01 0.00 0.00 | 0.01 0.00 | -0.75 -0.74", "W1 | -0.97 -1.26 2.61 | 0.01 0.03 -0.03 | 0.02 0.00 | 1.43 1.41", "W2 | 0.60 1.47 2.61 | -0.02 -0.02 -0.03 | 0.02 0.00 | 1.43 1.41", "W3 | -2.59 1.50 2.70 | 0.02 -0.01 0.04 | 0.47 0.00 | 1.38 1.32", "S6 | -4.12 0.58 1.10 | 0.03 0.01 0.01 | 0.02 0.00 | -0.74 -0.76", "S7 | -0.97 0.56 4.17 | 0.02 -0.01 0.02 | 0.01 0.00 | -0.75 -0.77", "S8 | -2.55 -2.16 4.18 | 0.01 0.01 -0.01 | 0.01 0.00 | -0.73 -0.75", "S9 | 0.60 3.29 4.18 | 0.00 -0.01 -0.01 | 0.01 0.00 | -0.73 -0.75", "W4 | -5.72 1.48 2.65 | 0.01 0.00 0.01 | 0.01 0.00 | 1.46 1.45"]}, "curves_in_HSE06": {"columns": "x | Q in u½Å | the cell's energy in eV above its own minimum, of H_i(0) | of H_i(-1). Brackets mark a point that the curve leaves out, as one charge's electrons are changing their state there or before it, and a dash one that wasn't obtained.", "points": ["-4.86 | -7.13 | 2.991 | –", "-3.47 | -5.10 | 1.356 | –", "-2.31 | -3.39 | 0.610 | (1.153)", "-1.13 | -1.65 | 0.142 | 0.553", "0.00 | 0.00 | 0.000 | 0.133", "0.25 | 0.37 | 0.007 | 0.076", "0.50 | 0.73 | 0.028 | 0.034", "0.75 | 1.10 | 0.062 | 0.009", "1.00 | 1.47 | 0.111 | 0.000", "2.01 | 2.95 | 0.453 | 0.144", "3.06 | 4.50 | 1.060 | 0.597", "4.17 | 6.13 | 1.961 | 1.383", "5.41 | 7.95 | 3.226 | 2.566"]}, "host_crystal": {"primitive_cell_Å": ["3.1530 0.0000 0.0000", "-1.5765 2.7306 0.0000", "0.0000 0.0000 12.3230"], "supercell_matrix": [[0, -4, 0], [1, 0, 1], [-5, -3, 0]], "nearest_image_Å": 12.6, "means_over_directions_in_r²SCAN": {"optical_permittivity": 10.84, "static_permittivity": 10.9}, "masses_of_one_band_and_valley_in_HSE06": {"electron": {"density_of_states": 0.49, "harmonic_mean": 0.48}, "hole": {"density_of_states": 0.6, "harmonic_mean": 0.59}}}, "run_times": ["HSE06 relaxation and search for lower electronic states in our DFT code, 3 runs (121 atoms): 28 to 30 s each on one H100.", "HSE06 in our DFT code: both charges' relaxations, the points of both curves, and the searches for lower electronic states (121 atoms): 180 s on one H100.", "HSE06 relaxation of the perfect supercell, and band edges in the primitive cell, in our DFT code (120 atoms): 12 s on one H100.", "HSE06 electron–phonon couplings with the band edges in our DFT code (121 atoms): 211 s on one H100.", "DD-r²SCAN in our DFT code: both charges' relaxations, the points of both curves, and the searches for lower electronic states (121 atoms): 204 s on one H100.", "DD-r²SCAN relaxation of the perfect supercell, and band edges in the primitive cell, in our DFT code (120 atoms): 15 s on one H100.", "HISS in our DFT code: both charges' relaxations, the points of both curves, and the searches for lower electronic states (121 atoms): 261 s on one H100.", "HISS relaxation of the perfect supercell, and band edges in the primitive cell, in our DFT code (120 atoms): 25 s on one H100.", "r²SCAN in our DFT code: both charges' relaxations, the points of both curves, and the searches for lower electronic states (121 atoms): 1,009 s on 32 vCPUs (AMD EPYC 9755).", "r²SCAN relaxation of the perfect supercell, and band edges in the primitive cell, in our DFT code (120 atoms): 20 s on 32 vCPUs (AMD EPYC 9755)."]}